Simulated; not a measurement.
{"formula": "CrFe4Al3", "space_group": "P4/mmm", "property": "magnetic ground state among collinear orders", "method": {"name": "r²SCAN", "program": "dft", "known_error": "On metals of V to Ni other than oxides and halides in our tests, it told rightly whether a magnet has a net moment or is an antiferromagnet in 82 of 96, made strong magnets' net moments 14% too large on average, and gave moments to 13 of 22 that have no magnetic order. Its competing phases and elements may have used any of our builds. Put on one zero, their energies agreed within 0.13 meV per atom in nine of ten, but about one magnetic run in fifty ended in another state."}, "notes": ["The moments are spins alone, and a site's is that within a sphere whose radius is about 0.4 of its atom's shortest bond.", "A label such as Fe1 counts that element's sites, in the structure's order.", "r²SCAN puts the magnetic metals Cr, Fe and Co too low in energy beside many of their compounds, so one that has been made can seem unstable, most of all where that element is among its competing phases.", "Plain r²SCAN's moments in the antiferromagnetic metals that we tested were about right where the measured ones are large, but 1 to 2 μB too high where those are about 2 μB or less. Plain r²SCAN also gives moments, small or large, to many metals that have no magnetic order."], "caution": "Some of these results are doubtful; see the notes after them.", "values": {"magnetic_order": "antiferromagnetic", "kind_of_order_is_decided_in_this_method": true, "net_moment_μB_per_formula_unit": 0.0, "site_moments_μB": {"Fe1": [2.46, -2.46], "Fe2": [2.05, -2.05]}, "list_of_orders": [{"order": "the ground state's order (spins opposed in none of the Fe1–Fe1 pairs at 2.65 Å, none of the Fe1–Fe2 pairs at 2.91 Å and all of the Fe1–Fe1 pairs at 2.93 Å)", "energy_meV_per_magnetic_atom": -144}, {"order": "spins opposed in all of the Fe1–Fe1 pairs at 2.65 Å, all of the Fe1–Fe2 pairs at 2.91 Å and all of the Fe1–Fe1 pairs at 2.93 Å", "energy_meV_per_magnetic_atom": -39}, {"order": "spins opposed in half of the Cr–Fe1 pairs at 2.46 Å, all of the Fe1–Fe1 pairs at 2.65 Å, none of the Fe1–Fe2 pairs at 2.91 Å and none of the Fe1–Fe1 pairs at 2.93 Å (0.7 μB on Cr)", "energy_meV_per_magnetic_atom": -26}, {"order": "spins opposed in all of the Cr–Fe1 pairs at 2.46 Å, none of the Fe1–Fe1 pairs at 2.65 Å, all of the Fe1–Fe2 pairs at 2.91 Å and none of the Fe1–Fe1 pairs at 2.93 Å (0.2 μB on Cr)", "energy_meV_per_magnetic_atom": -10.3}, {"order": "parallel spins", "energy_meV_per_magnetic_atom": 0}, {"order": "Cr opposed to Fe (spins opposed in all of the Cr–Fe1 pairs at 2.46 Å, none of the Fe1–Fe1 pairs at 2.65 Å, none of the Fe1–Fe2 pairs at 2.91 Å and none of the Fe1–Fe1 pairs at 2.93 Å) (2.1 μB on Cr)", "energy_meV_per_magnetic_atom": 31}]}, "structure": {"cell": {"a": 2.935, "c": 11.323}, "sites": [["Cr", "1a", 0, 0, 0], ["Fe", "2h", 0.5, 0.5, 0.1168], ["Fe", "2h", 0.5, 0.5, 0.374], ["Al", "1b", 0, 0, 0.5], ["Al", "2g", 0, 0, 0.2498]], "relaxed_in": "r²SCAN", "starting_structure": "a calculated one from the Alexandria database"}, "ground_state": {"method": "r²SCAN", "program": "dft", "energy_above_hull_meV_per_atom": 160}, "notes_on_the_results": {"notes": ["By their coarse meshes of k-points, the list's energies can be several meV off.", "Spins are parallel out to 2.91 Å, and opposed in all of the Fe1–Fe1 pairs at 2.93 Å and in all of the Fe2–Fe2 pairs at 2.93 Å. The spins form alternating (110) layers, 2.1 Å apart.", "This is the lowest state found from 43 collinear starts. The list's distances and energies, per Fe, are from rougher runs with fewer k-points, on one structure close to the final one. With the two compared states relaxed and with the full k-points, this state lies 135 meV per Fe below the state that parallel spins led to. Some spins of a parallel start turned over by themselves, so there is no relaxed parallel state to compare with. The list leaves out further states, from +12.7 up."]}}